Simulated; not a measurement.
{"formula": "SrS", "space_group": "Pm-3m", "property": "band gap under pressure", "method": {"name": "r²SCAN, from cells of slightly less and more volume with the shape and atoms relaxed, at 0 K", "program": "dft", "known_error": "In our tests of r²SCAN on nine mostly stiff crystals without moments, the gap's dE/d ln V was on average 1.0 eV from the measured one and its dE/dP 7 meV per GPa, though a soft crystal's error per GPa can be many times that."}, "notes": ["The remaining notes are on the crystal's structure and ground state.", "A real form can lie above another if it is made at high pressure or temperature. DFT can also misrank two forms, as r²SCAN puts rutile above anatase, and hcp Co above bcc.", "The gap in r²SCAN is typically 20 to 30% too narrow, by our tests."], "caution": "Some of these results are doubtful; see the notes after them.", "structure": {"cell": {"a": 3.652}, "sites": [["Sr", "1a", 0, 0, 0], ["S", "1b", 0.5, 0.5, 0.5]], "relaxed_in": "r²SCAN", "starting_structure": "a calculated one from the Materials Project"}, "values": {"gap_slope_with_pressure_meV_per_GPa": -37.6, "gap_slope_with_log_volume_eV": 2.12, "least_direct_gap_slope_with_log_volume_eV": 0.23, "hydrostatic_bulk_modulus_GPa": 56.4}, "measured": ["Measured on SrS (Fm-3m): bulk modulus 58 GPa (powder).", "Measured on SrS (Fm-3m): bulk modulus 58 GPa."], "ground_state": {"method": "r²SCAN", "program": "dft", "energy_above_hull_meV_per_atom": 302, "band_gap_eV": 2.21, "magnetic_order": "none"}, "notes_on_the_results": {"notes": ["With 2% less and more volume (steps of 0.02 in ln V), and the shape and atoms relaxed, the pressure changes by +1.17 and −1.08 GPa, which is a bulk modulus of 56.4 GPa.", "The r²SCAN gap changes by −44 meV when squeezed and by +41 meV when stretched, so dE/d ln V is 2.12 eV and dE/dP is −37.6 meV per GPa.", "The least direct gap changes by −5 meV when squeezed and by +4 meV when stretched, so its dE/d ln V is 0.23 eV and its dE/dP is −4.0 meV per GPa.", "A slope of under 1 eV in the volume is within the method's error, so even its sign is unsure.", "The remaining notes are on the crystal's structure and ground state.", "The crystal lies 302 meV per atom above another structure of this formula, a measured one (COD 7101265) in space group Fm-3m."]}, "run_times": {"this_property": ["r²SCAN relaxation in a fixed cell, 3 runs (2 atoms, 686 k-points, 1 step): 5 to 6 s each on 4 vCPUs (AMD EPYC), summing to 16 s.", "r²SCAN single point with band energies, 3 runs (2 atoms, 256 k-points, bands at 37 k-points): 3 to 4 s each on 4 vCPUs (AMD EPYC), summing to 11 s.", "Together these used 1.8 vCPU-minutes."]}}